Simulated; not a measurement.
{"property": "XPS core-level shifts at a defect", "host": "monoclinic ZrO₂", "formula": "ZrO2", "space_group": "P2_1/c", "defect": "Al on a site of Zr next to Si on a site of Zr", "symbol": "Al_Zr–Si_Zr(-1)", "charge": -1, "series": ["Core-level shifts of Al in monoclinic ZrO₂", "Core-level shifts of Si in monoclinic ZrO₂", "Core-level shifts of the host's atoms around a guest on a site of Zr next to Si on a site of Zr in monoclinic ZrO₂"], "method": "Every value is calculated by DFT, and not measured, in the plane-wave PAW program VASP 6.6.1. The cell has 144 sites, on a lattice from r²SCAN in our DFT code, with one mean-value k-point, a cutoff of 410 eV and the PAW files Al_GW, O, Si_GW and Zr_sv. The start is the lowest state of this charge in an earlier search of many sites, shapes and spins, in r²SCAN and HSE06. Its relaxation is in the meta-GGA r²SCAN, as a closed shell. That state's bonds, charges and core levels are used to choose at most three atoms, within 5.5 Å of the defect. On that structure, r²SCAN, the screened hybrid HSE06 and the GGA PBEsol give each one's binding energy as the difference of two total energies (ΔSCF), without and with a whole core hole. Its electron leaves the cell, the valence electrons relax, and the atoms and the other core electrons are held. The hole has no spin, and there is no spin–orbit coupling. Such an energy holds a constant of the PAW file, so only its shift is given, from a reference in the same supercell. Our own code aligns each cell with the perfect one by its far atoms' core levels, and takes out the potential of a charged defect's images, as Kumagai and Oba's point charges (Phys. Rev. B 89, 195205) in the crystal's calculated static permittivity. Bader charges are from critic2, with the smooth valence density summed in the whole density's basins, so they can differ from all-electron ones. The warm-ups start from neutral atoms' density, which in a charged cell draws a harmless warning from VASP's mixer (BRMIX).", "definitions": "A positive shift is to a higher binding energy. It's that between two peaks of one sample, with one Fermi level, in the limit of few defects. A defect that moves the Fermi level also moves all the peaks together, which isn't counted. A charged defect's own potential is counted, with no screening by free carriers or by a nearby defect of the other sign. The initial-state part is from the Kohn–Sham core level in the ground state, and the screening part is the rest, which is negative where the electrons screen the hole better than at the reference. The final state is the one that an SCF with a closed shell reached, and there are no satellites, widths or intensities. Few atoms lie beside a dilute defect, so a shift doesn't show that its peak could be seen. A small v is a vacancy.", "lab_check": "This method missed its lab check, whose mark was a mean miss of 25%. On 36 shifts of a host's atom with one or two known bonds changed, r²SCAN's mean miss was 0.63 eV, or 56% of the measured shifts' mean size (59% in HSE06 and 52% in PBEsol). Of the 34 that were measured at 0.3 eV or more, it gave 33 the right sign and 1 almost no shift, but it gave the smaller shift of Si–H in silicon the wrong sign. All are lines of O, C, Si, Ge or As, so no metal's line was checked, and none was measured at a lone defect in a bulk crystal. They are of the same bond at a surface, at an interface or in a film, where its strain, screening and charge differ. Our shift was too large in 13 of the 14 where our defect was charged (mostly O–H), and too small in 15 of the 22 where it was neutral. On 6 shifts between two forms of a guest, mostly in heavily doped or implanted samples, r²SCAN's mean miss was 2.55 eV (89%), with every sign right. Most of that miss is from two shifts in SiO₂ between forms of opposite charge, which it made about 2.5 times too large.", "known_error": "In our tests in r²SCAN, a cell about twice as large moved 35 shifts at 16 charged defects by a mean 0.02 eV (1.5% of their mean size) and at most 0.08, and 12 shifts at 6 neutral ones by a mean 0.04 eV (6%) and at most 0.15, at a deep defect in silicon. A cutoff of 600 eV with harder PAW files for the light elements moved 20 shifts by a mean 0.01 eV (0.7%). Like atoms' core levels in the perfect cells differ by up to 0.04 eV, and mostly by under 0.01, so a shift of under 0.1 eV means little. Searching 61 defects again, with three times the random moves, found a lower state at 7 of their 183 stable charges (4%).", "notes": ["In our tests on a few gas molecules, the frozen core of this PAW file for Al put two Al 2p shifts a mean 0.15 eV (12%) off all-electron ΔSCF's in PySCF.", "In our tests on a few gas molecules, the frozen core of this PAW file for Si made Si 2p shifts about 10% larger than all-electron ΔSCF's in PySCF with bonds to F or Cl, and about 20% with bonds to O."], "lines": [{"line": "Al 2p", "atom": "Al1", "which": "the defect's own Al", "neighbours_in_r²SCAN": "6 O at 1.86 to 2.00 Å", "Bader_charge_in_r²SCAN_e": 2.52, "against": "the line of Al_Zr(-1) in the same crystal", "shift_eV": {"r²SCAN": -0.2, "HSE06": -0.21, "PBEsol": -0.2}, "agreement_between_methods": "The three methods agree on the sign. They span 0.01 eV, or 5% of their mean size.", "parts_in_r²SCAN_eV": {"initial_state": -0.24, "screening": 0.04}, "alignment_and_images_included_in_r²SCAN_eV": -0.07, "reference_sites_in_r²SCAN": [{"neighbours": "6 O at 1.86 to 2.14 Å", "Bader_charge_e": 2.52}]}, {"line": "Si 2p", "atom": "Si2", "which": "the defect's own Si", "neighbours_in_r²SCAN": "4 O at 1.65 to 1.67 Å", "Bader_charge_in_r²SCAN_e": 3.16, "against": "the line of Si_Zr(0) in the same crystal", "shift_eV": {"r²SCAN": -0.64, "HSE06": -0.69, "PBEsol": -0.6}, "agreement_between_methods": "The three methods agree on the sign. They span 0.09 eV, or 14% of their mean size.", "parts_in_r²SCAN_eV": {"initial_state": -0.71, "screening": 0.07}, "alignment_and_images_included_in_r²SCAN_eV": -0.26, "reference_sites_in_r²SCAN": [{"neighbours": "4 O at 1.64 to 1.71 Å", "Bader_charge_e": 3.15}]}, {"line": "O 1s", "atom": "O5", "which": "the O whose bonds the defect changes most, or one of several such, which is on or near a site of its own, 1.7 Å from the nearest part of the defect", "neighbours_in_r²SCAN": "1 Si at 1.66 Å, 1 Al at 1.98 Å and 1 Zr at 2.19 Å", "Bader_charge_in_r²SCAN_e": -1.56, "against": "the line of O on the same kind of site in the perfect crystal", "shift_eV": {"r²SCAN": 0.74, "HSE06": 0.72, "PBEsol": 0.67}, "shift_from_the_mean_line_of_all_its_sites_eV": {"r²SCAN": 0.52, "HSE06": 0.47, "PBEsol": 0.45}, "agreement_between_methods": "The three methods agree on the sign. They span 0.07 eV, or 10% of their mean size.", "parts_in_r²SCAN_eV": {"initial_state": 0.09, "screening": 0.65}, "alignment_and_images_included_in_r²SCAN_eV": -0.32, "reference_sites_in_r²SCAN": [{"share": 0.5, "neighbours": "4 Zr at 2.15 to 2.27 Å", "Bader_charge_e": -1.36, "shift_from_the_mean_eV": 0.22}, {"is_this_atom's": true, "share": 0.5, "neighbours": "3 Zr at 2.05 to 2.16 Å", "Bader_charge_e": -1.3, "shift_from_the_mean_eV": -0.22}]}], "structure_in_r²SCAN": {"shape": "One Al lies 0.35 Å from a 7-fold site of Zr, with 6 O at 1.86 to 2.00 Å. One Si lies 0.76 Å from a 7-fold site of Zr, with 4 O at 1.65 to 1.67 Å. Those two atoms are 3.17 Å apart.", "largest_force_eV_per_Å": 0.03, "triplet_above_the_closed_shell_at_this_structure_and_k_point_eV": 4.22, "nearest_and_most_shifted_atoms": {"columns": "atom, x, y and z (Å from the defect's middle), Bader charge (e), and initial-state shift (eV; Al 2p, O 1s, Si 2p and Zr 3d) from its own site in the perfect crystal, or for one of the defect's own atoms from its reference", "rows": ["Al1 0.355 0.939 -1.226 +2.52 -0.24", "Si2 -0.355 -0.939 1.226 +3.16 -0.71", "O3 -1.032 0.100 2.317 -1.50 +0.26", "O4 1.285 -0.717 1.138 -1.50 -0.46", "O5 -0.729 -0.445 -0.311 -1.56 +0.09", "O6 -1.392 -2.253 1.287 -1.49 +0.15", "O7 -1.196 1.956 -1.340 -1.39 -0.47", "O8 -0.310 0.145 -2.854 -1.38 -0.38", "O9 1.116 1.918 0.324 -1.44 -0.46", "O10 1.468 2.286 -2.191 -1.42 -0.25", "O11 1.864 -0.271 -1.734 -1.45 -0.50", "O12 1.229 -3.176 0.381 -1.29 -0.68", "Zr13 -2.413 -1.811 -0.603 +2.64 +0.04", "O14 1.286 -0.190 3.626 -1.29 -0.83", "O15 0.771 -2.987 3.223 -1.29 -0.80", "Zr16 -2.036 1.206 -3.181 +2.65 -0.29", "Zr17 1.810 -1.868 4.720 +2.65 -0.39"]}, "references": {"Al_Zr(-1)": "One Al lies on a 7-fold site of Zr, with 6 O at 1.86 to 2.14 Å.", "Si_Zr(0)": "One Si lies 0.75 Å from a 7-fold site of Zr, with 4 O at 1.64 to 1.71 Å."}, "primitive_cell_Å": ["5.1534 0.0000 -0.0098", "0.0000 5.2249 0.0000", "-0.8617 0.0000 5.2606"], "supercell_matrix": [[-1, -2, -1], [1, -2, 1], [-2, 1, 1]], "nearest_image_Å": 12.5}, "run_times": ["r²SCAN relaxation in VASP, with core levels and a triplet's single point, 3 runs (144 atoms): 822 to 1,178 s each on 16 vCPUs (AMD EPYC, Intel Xeon).", "r²SCAN relaxation of the perfect cell in VASP, with core levels and Bader charges (144 atoms): 405 s on 16 vCPUs (AMD EPYC).", "r²SCAN single point in VASP, and its Bader charges in critic2, 4 runs (144 atoms): 170 to 312 s each on 16 vCPUs (AMD EPYC).", "r²SCAN single points without a core hole and with each, in VASP, from a semilocal warm-up, 4 runs (144 atoms): 296 to 598 s each on 16 vCPUs (AMD EPYC).", "HSE06 single point without a core hole, in VASP, from a semilocal warm-up, 4 runs (144 atoms): 1,082 to 1,351 s each on 16 vCPUs (AMD EPYC, Intel Xeon).", "HSE06 single point with a core hole, in VASP, from a semilocal warm-up, 7 runs (144 atoms): 831 to 1,271 s each on 16 vCPUs (AMD EPYC, Intel Xeon).", "PBEsol single points without a core hole and with each, in VASP, from a semilocal warm-up, 4 runs (144 atoms): 230 to 523 s each on 16 vCPUs (AMD EPYC, Intel Xeon).", "PBEsol single point without a core hole, in VASP, from a semilocal warm-up (144 atoms): 140 s on 16 vCPUs (AMD EPYC)."]}